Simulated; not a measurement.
{"formula": "Bi2Sn2O7", "space_group": "Cc", "property": "Mössbauer parameters", "of": {"nucleus": "119Sn"}, "method": {"name": "r²SCAN", "program": "dft", "known_error": "In our tests its isomer shifts missed 27 measured ones by 0.12 mm/s on average, and its splittings were typically a quarter off, and too large for tin(II)."}, "notes": ["The parameters are for atoms at rest. Velocities are for the γ ray of 23.87 keV. The splitting has the sign of eQVzz, for the excited level's tabulated quadrupole moment Q of −132 mb (Stone, IAEA, INDC(NDS)-0833, 2021). A site's number counts its element's sites in the structure's order.", "The isomer shift is against CaSnO₃ or SnO₂, from the density at the nucleus by a straight line that is fitted to the measured shifts of 27 sites. How well it ranks similar crystals hasn't been tested.", "Spin–orbit coupling is left out, which can move the gradients at and beside Bi and Sn. In our tests it moved some heavy elements' by next to nothing, and Bi's in Bi₂Se₃ by over half.", "The remaining notes are on the crystal's structure and ground state.", "With spin–orbit coupling a gap in r²SCAN is usually too narrow, so it needn't be nearer the real one than the gap without."], "caution": "The crystal's structure or ground state is in some doubt; see the notes after the results.", "values": {"sites": {"Sn1": {"isomer_shift_mm_per_s": 0.1, "quadrupole_splitting_mm_per_s": -0.38, "Vzz_1e21_V_per_m2": 4.26, "asymmetry": 0.7, "Vzz_axis": "at 65° to its shortest bond (to O)"}, "Sn2": {"isomer_shift_mm_per_s": 0.09, "quadrupole_splitting_mm_per_s": -0.35, "Vzz_1e21_V_per_m2": 4.17, "asymmetry": 0.4, "Vzz_axis": "at 73° to its shortest bond (to O)"}, "Sn3": {"isomer_shift_mm_per_s": 0.09, "quadrupole_splitting_mm_per_s": -0.36, "Vzz_1e21_V_per_m2": 4.31, "asymmetry": 0.33, "Vzz_axis": "at 66° to its shortest bond (to O)"}, "Sn4": {"isomer_shift_mm_per_s": 0.09, "quadrupole_splitting_mm_per_s": -0.4, "Vzz_1e21_V_per_m2": 4.62, "asymmetry": 0.51, "Vzz_axis": "at 60° to its shortest bond (to O)"}}, "mean_isomer_shift_mm_per_s": 0.09}, "structure": {"cell": {"a": 13.201, "b": 7.563, "c": 13.179, "beta": 110.02}, "sites": [["Bi", "4a", 0, 0.0159, 0], ["Bi", "4a", 0.0426, 0.4739, 0.5024], ["Bi", "4a", 0.0578, 0.2458, 0.7663], ["Bi", "4a", 0.2814, 0.2075, 0.0367], ["Sn", "4a", 0.0277, 0.2474, 0.2673], ["Sn", "4a", 0.2762, 0.4955, 0.264], ["Sn", "4a", 0.2803, 0.251, 0.5205], ["Sn", "4a", 0.2811, -0.0007, 0.774], ["O", "4a", 0.1068, 0.2453, 0.9463], ["O", "4a", 0.1136, 0.4563, 0.2354], ["O", "4a", 0.1172, 0.2617, 0.432], ["O", "4a", 0.1174, 0.0389, 0.2416], ["O", "4a", 0.234, 0.2527, 0.7969], ["O", "4a", 0.2337, 0.4495, 0.6019], ["O", "4a", 0.2518, 0.045, 0.61], ["O", "4a", 0.3063, 0.2464, 0.223], ["O", "4a", 0.313, 0.0405, 0.4368], ["O", "4a", 0.323, 0.4377, 0.4277], ["O", "4a", 0.4397, 0.4476, 0.8131], ["O", "4a", 0.4408, 0.2738, 0.6073], ["O", "4a", 0.4425, 0.0571, 0.8162], ["O", "4a", 0.4777, 0.2552, 0.0673]], "relaxed_in": "r²SCAN", "starting_structure": "a calculated one from the Open Quantum Materials Database"}, "ground_state": {"method": "r²SCAN", "program": "dft", "energy_above_hull_meV_per_atom": 0, "magnetic_order": "none"}, "notes_on_the_results": {"notes": ["By Löwdin's projections, Sn1's valence shell holds 0.84 s and 1.48 p electrons, of which the p orbital along the axis of Vzz holds 0.47 electrons, and the two across it 0.50 each on average; Sn3's valence shell holds 0.83 s and 1.48 p electrons, of which the p orbital along the axis of Vzz holds 0.48 electrons, and the two across it 0.50 each on average; Sn4's valence shell holds 0.83 s and 1.48 p electrons, of which the p orbital along the axis of Vzz holds 0.47 electrons, and the two across it 0.50 each on average. These counts move charge from anions to cations, so they compare only between sites with like neighbours, and to about 0.03 electron. In our tests an imbalance of under 0.2 electron followed the gradient poorly. In a few test crystals an s electron was worth about +3.6 mm/s of shift, and a p electron −0.4.", "The remaining notes are on the crystal's structure and ground state.", "Learned potentials relaxed some other structures of this formula and put them higher, and DFT didn't calculate them, so one may still be lower.", "The ground state's band edges weren't searched for again with spin–orbit coupling, so its gap with that may be too wide.", "Without spin–orbit coupling, a wide gap in r²SCAN of an oxide of Bi is typically within about 10% of the measured edge of absorption."]}, "run_times": {"this_property": ["r²SCAN single point with electric field gradients (44 atoms, 64 k-points): 36 s on 16 vCPUs (AMD EPYC).", "r²SCAN single point (44 atoms, 64 k-points): 54 s on 16 vCPUs (AMD EPYC).", "Together these used 24 vCPU-minutes."]}}